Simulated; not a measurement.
{"formula": "Ta3O7F", "space_group": "Cmmm", "property": "dielectric response", "method": {"name": "r²SCAN perturbation theory, at 0 K", "program": "dft", "known_error": "In our tests against measurements, in r²SCAN, electronic permittivities over 5, in transition metals' compounds, were typically 16% too high (12 crystals)."}, "notes": ["The indices and the reflectance, at normal incidence, hold well below the gap and above the vibrations, and the polarisability is by Clausius and Mossotti's relation. A single permittivity is a mean over directions, and the single index and the reflectance follow from the mean electronic permittivity. The principal indices are listed lowest first, and the birefringence is their spread.", "Tensors have x along a and y in the plane of a and b, and a Born tensor is that of the atom at its site's listed position, with a row for each direction of the field. An element's sites are numbered in the structure's order.", "The listed frequencies are harmonic, at Γ and transverse, with each degenerate set given once, and a negative one is imaginary. Stability away from Γ wasn't calculated.", "The values leave out spin–orbit coupling.", "The remaining notes are on the crystal's structure and ground state.", "The gap in r²SCAN is typically 20 to 30% too narrow, by our tests."], "caution": "The crystal's structure or ground state is in some doubt; see the notes after the results.", "structure": {"cell": {"a": 6.443, "b": 10.71, "c": 3.843}, "sites": [["Ta", "2a", 0, 0, 0], ["Ta", "4i", 0, 0.302, 0], ["O", "2d", 0, 0, 0.5], ["O", "4j", 0, 0.3147, 0.5], ["O", "8p", 0.1913, 0.1463, 0], ["F", "2b", 0.5, 0, 0]], "relaxed_in": "r²SCAN", "starting_structure": "a calculated one from the Materials Project"}, "values": {"static_permittivity": null, "electronic_permittivity": 5.09, "ionic_permittivity": null, "refractive_index": 2.26, "principal_refractive_indices": [2.111, 2.113, 2.522], "birefringence": 0.411, "reflectance_below_the_gap": 0.149, "electronic_polarisability_Å3_per_formula_unit": 18.3, "static_permittivity_tensor": null, "electronic_permittivity_tensor": [[4.46, 0, 0], [0, 4.46, 0], [0, 0, 6.36]], "born_charges_e": [{"site": "Ta1", "mean": 8.08, "tensor": [[5.36, 0, 0], [0, 8.98, 0], [0, 0, 9.9]]}, {"site": "Ta2", "mean": 7.42, "tensor": [[6.99, 0, 0], [0, 5.44, 0], [0, 0, 9.82]]}, {"site": "O1", "mean": -3.37, "tensor": [[-1.06, 0, 0], [0, -1.43, 0], [0, 0, -7.63]]}, {"site": "O2", "mean": -3.39, "tensor": [[-1.33, 0, 0], [0, -1.09, 0], [0, 0, -7.74]]}, {"site": "O3", "mean": -2.77, "tensor": [[-3.68, -0.84, 0], [-0.66, -3.25, 0], [0, 0, -1.39]]}, {"site": "F", "mean": -1.68, "tensor": [[-0.91, 0, 0], [0, -3.25, 0], [0, 0, -0.87]]}], "infrared_active_frequencies_cm-1": [-54, -32, 107, 152, 169, 178, 211, 219, 265, 280, 373, 453, 482, 507, 509, 553, 748], "permittivity_that_each_adds": null, "other_optical_frequencies_cm-1": [39, 186, 213, 261, 271, 284, 312, 314, 456, 483, 559, 715, 896], "highest_polar_longitudinal_frequency_cm-1": 963}, "ground_state": {"method": "r²SCAN", "program": "dft", "energy_above_hull_meV_per_atom": 0, "magnetic_order": "none"}, "notes_on_the_results": {"notes": ["The static permittivity is too unsure to count as a result. A vibration at Γ is imaginary, at 54i cm⁻¹, so in r²SCAN the crystal would distort, unless zero-point motion or heat holds it. The ions' response holds only at a minimum. Moving the atoms along the vibration at 54i cm⁻¹ would lower the space group to Cmm2. From the electrons and the real vibrations alone, the static permittivity would be 30.8 along a, 39.2 along b and 233 along c, with a mean of 101. That leaves out a polar vibration that came out imaginary or at zero, so a real crystal's value may be far higher for a field along that vibration's dipole.", "The lowest optical vibration's kinetic energy is 92% Ta, and the highest one's 100% O.", "By site, the lowest vibration's kinetic energy is 73% Ta1 and 20% Ta2.", "The structure's symmetry forbids piezoelectricity.", "The remaining notes are on the crystal's structure and ground state.", "Learned potentials relaxed some other structures of this formula and put them higher, and DFT didn't calculate them, so one may still be lower."]}, "run_times": {"this_property": ["r²SCAN DFPT Γ-point phonons, permittivity and Born charges with their ground state (11 atoms, 72 k-points, further k-points of its own for the field's response): 27 s on 16 vCPUs (AMD EPYC)."]}}